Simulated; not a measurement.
{"material": "amorphous SiO₂/largely crystalline HfO₂ with an oxide layer of 75% Pa and 25% V", "family": "dipole layers between amorphous silica and largely crystalline hafnia", "design": {"dopant": "V", "codopant": "Pa", "share": 75}, "added_cations_1e14_per_cm2": {"Pa": 5.44, "V": 1.81}, "method": "Learned potentials made this structure. NEP89 quenched the two films, and PET-MAD relaxed them, and then, with every mass set to 25 u, melted the middle of the stack at 5000 K, held it at 3200 K for 4.5 ps, cooled it to 1400 K in 9 ps and then to 100 K, and relaxed it. r²SCAN at 500 eV (PAW, Γ point, dipole correction) then relaxed it for up to 12 steps, towards 0.12 eV/Å. Atoms tagged 0 stayed where the potentials put them, and those tagged 2 moved as one body. The undoped stacks' and crystalline oxides' values were calculated beforehand in the DFT code, with the same PAW files. A threshold shift is the vacuum step of a blank, which is the same stack with a layer of HfO₂, less this stack's.", "check_against_measurements": "This method missed its check: for six elements, differences between mean shifts were 0.32 V off, where 0.25 was allowed and predicting no change gives 0.44. That supports a large change's direction, and not its size. The other quantities are unchecked. No measured shift was compared for Pa. No measured shift was compared for V.", "limits": "There is no silicon channel, gate metal or fixed charge, and the layer was put at the interface by hand. The potentials have no explicit long-range electrostatics. PET-MAD's energies favour large dipoles more than r²SCAN's do, so it probably exaggerates differences between layers. The slab's free faces can set its gap. The melt's height is fixed by an assumed volume for each oxide, which the added thickness mostly repeats.", "note": "This is one small glass. Its step scatters from glass to glass by 0.6 to 1.2 V, depending on the layer, so only the mean of many is a prediction. A state's shares are as the DFT code divides it among the atoms, and another division would give other shares.", "zero_of_the_shifts": "The blank only adds HfO₂ to HfO₂, which should shift nothing, yet its vacuum step lies 0.26 ± 0.05 V from that of the stack with no layer, for an unknown cause. So the zero of these shifts is unsure by about that much, and those from the blank were mostly more negative than the measured ones.", "threshold_shift_of_all_cells_V": {"mean": -0.267, "standard_error": 0.06, "cells": 127, "mean_from_the_stack_with_no_layer": -0.001}, "r2SCAN": {"vacuum_step_hafnia_less_silica_eV": -0.616, "slab_gap_eV": 2.757, "highest_filled_state_shares": {"Si": 0.0, "O": 0.95, "Hf": 0.05, "Pa": 0.0, "V": 0.0}, "lowest_empty_state_shares": {"Si": 0.0, "O": 0.24, "Hf": 0.03, "Pa": 0.2, "V": 0.53}, "threshold_shift_V": -1.163, "largest_force_left_eV_per_angstrom": 0.261, "dopants": {"Pa": {"effective_coordination_number": 5.03, "oxygen_bond_angstrom": 2.151, "share_of_its_oxygens_on_Si": 0.31, "share_of_its_oxygens_on_Hf": 0.54}, "V": {"effective_coordination_number": 4.02, "oxygen_bond_angstrom": 1.725, "share_of_its_oxygens_on_Si": 0.0, "share_of_its_oxygens_on_Hf": 0.62}}, "Si_O_Si_bridges": 43, "oxygens_on_one_Si": 10, "O_O_bonds": 0}, "structure_from_the_learned_potentials": {"cell_angstrom": [10.5, 10.5, 30.0], "elements": "Si O O Si O O O O O O O O O O Si O O O O Si O Si O Si O O O Si O O Si O Si Si O O O O O Si O O Si Si Si Si Si O O O O O O Si Si O O O Si Si Si Si O O O O O O Si Si O O O O O Hf O O Hf Hf O O O Hf Hf O Hf O Hf O O Hf O O O O O O O O O O Hf Hf O Hf O Hf Hf Hf O O Hf O O O O O O O O Hf O O O O O O Hf O O Hf O Hf Hf O Hf O Hf Hf Hf O O O Pa O O O O O O Pa O Pa O O O O O V V O O O Pa O O Pa O O Pa O", "tags": "0110000011001011011111110101001001100110111010111110011011000011000001101222211212122212221112222212212111211111211122111211212112221111222121221111111111111111111111111111", "positions_angstrom": [[5.218, 5.362, 8.066], [0.93, 5.807, 11.61], [8.01, 3.885, 9.299], [4.324, 3.213, 6.177], [1.137, 1.319, 5.993], [6.629, 0.207, 6.195], [0.399, 10.289, 8.147], [4.559, 6.758, 7.507], [2.547, 4.434, 10.12], [2.567, 0.813, 12.817], [2.836, 3.386, 5.535], [2.194, 7.564, 6.723], [0.681, 8.143, 10.13], [7.838, 1.337, 8.313], [1.576, 3.258, 9.45], [9.441, 6.116, 10.027], [4.456, 1.588, 6.306], [8.942, 9.259, 9.574], [3.637, 0.141, 16.579], [5.283, 5.347, 17.254], [5.441, 5.718, 9.68], [4.938, 9.246, 9.156], [4.564, 0.34, 11.378], [3.985, 7.325, 13.025], [0.028, 6.51, 5.574], [6.732, 1.237, 12.719], [10.154, 7.907, 7.728], [10.456, 6.937, 11.006], [5.563, 3.87, 5.301], [4.366, 4.037, 7.6], [1.716, 2.039, 12.176], [4.326, 9.26, 6.354], [7.028, 4.199, 6.003], [9.362, 4.774, 9.143], [7.297, 7.437, 10.77], [3.38, 8.829, 8.719], [7.637, 2.713, 6.211], [6.436, 8.606, 8.66], [3.288, 8.693, 12.485], [1.472, 2.885, 6.272], [4.855, 8.284, 10.483], [6.884, 10.077, 10.744], [7.463, 8.846, 9.909], [0.607, 7.782, 6.405], [2.272, 4.938, 11.671], [0.201, 0.11, 6.526], [6.094, 0.876, 11.287], [5.464, 6.807, 12.348], [4.762, 10.175, 13.984], [5.92, 6.832, 17.337], [2.263, 3.559, 12.558], [1.792, 2.91, 7.863], [9.182, 0.542, 6.214], [5.725, 6.942, 10.723], [7.748, 2.312, 9.63], [9.522, 5.233, 7.624], [3.227, 5.93, 12.552], [1.692, 2.017, 10.527], [10.381, 8.952, 8.96], [7.81, 1.194, 6.711], [5.103, 0.162, 6.747], [3.623, 8.076, 7.294], [0.062, 3.79, 9.582], [6.243, 2.098, 10.235], [5.194, 0.178, 8.355], [0.514, 9.245, 5.69], [6.644, 5.122, 7.298], [0.252, 3.848, 5.798], [9.777, 5.136, 6.037], [3.782, 10.245, 12.699], [0.299, 1.885, 12.94], [8.309, 4.967, 5.315], [8.77, 9.585, 18.941], [5.333, 8.512, 22.874], [5.334, 5.792, 22.69], [1.836, 7.047, 24.272], [1.835, 5.793, 22.69], [8.311, 3.387, 17.521], [8.693, 5.951, 20.518], [5.331, 1.792, 24.263], [2.112, 5.08, 19.114], [3.581, 0.498, 24.628], [3.788, 7.157, 20.489], [7.082, 9.629, 23.16], [0.083, 4.384, 23.178], [1.83, 3.267, 22.881], [1.645, 0.353, 20.467], [7.079, 2.939, 24.697], [8.83, 1.792, 24.266], [8.832, 3.27, 22.885], [4.541, 2.25, 14.904], [0.134, 1.364, 15.437], [7.062, 9.978, 21.066], [7.082, 8.193, 24.694], [1.826, 0.543, 22.677], [8.836, 5.798, 22.696], [8.829, 0.545, 22.677], [1.834, 8.514, 22.874], [0.629, 7.447, 17.606], [0.08, 2.938, 24.699], [5.331, 0.541, 22.676], [10.218, 1.28, 17.381], [3.582, 4.382, 23.17], [9.786, 2.915, 18.809], [6.586, 1.21, 16.641], [5.397, 5.933, 20.631], [3.584, 8.195, 24.693], [3.392, 3.596, 19.379], [5.287, 0.006, 20.319], [6.514, 2.473, 18.077], [0.586, 9.983, 15.722], [3.951, 4.395, 21.079], [5.333, 7.045, 24.273], [1.409, 9.574, 18.919], [4.131, 2.734, 17.542], [3.48, 9.966, 20.974], [7.079, 0.497, 24.633], [3.586, 5.75, 24.645], [10.351, 4.855, 17.448], [10.44, 1.586, 20.198], [8.044, 1.869, 19.401], [3.583, 9.63, 23.156], [5.322, 1.828, 19.619], [9.19, 6.101, 15.455], [7.084, 5.75, 24.65], [5.069, 4.883, 18.811], [8.834, 8.516, 22.882], [0.015, 9.755, 21.137], [8.866, 0.324, 20.538], [5.333, 3.266, 22.878], [0.091, 5.751, 24.653], [1.829, 1.792, 24.265], [9.728, 4.318, 20.207], [7.357, 8.229, 18.217], [10.408, 9.516, 17.516], [3.196, 7.599, 17.816], [0.084, 9.632, 23.158], [0.078, 0.497, 24.633], [8.836, 7.048, 24.278], [8.155, 4.319, 15.732], [7.082, 4.384, 23.175], [2.396, 1.989, 19.69], [3.58, 2.939, 24.694], [0.087, 8.194, 24.692], [4.393, 8.507, 16.619], [8.719, 1.974, 10.89], [5.6, 9.335, 18.705], [4.118, 5.232, 16.144], [5.309, 3.914, 12.525], [0.006, 6.963, 20.501], [6.722, 5.716, 14.696], [8.032, 6.866, 13.391], [6.958, 7.186, 20.063], [4.968, 4.392, 14.265], [6.261, 4.156, 16.723], [1.962, 2.233, 15.738], [9.655, 3.24, 14.925], [8.88, 8.311, 16.818], [4.183, 7.394, 14.596], [3.54, 1.803, 16.212], [9.821, 6.415, 17.136], [8.796, 0.829, 14.478], [7.446, 8.77, 13.738], [6.365, 9.086, 16.239], [1.875, 7.108, 19.711], [9.679, 7.594, 12.244], [7.068, 4.761, 21.067], [8.704, 2.68, 12.95], [8.554, 4.907, 12.755], [8.575, 6.396, 18.413], [6.77, 0.168, 14.742], [7.139, 3.165, 14.414]]}, "structure_after_r2SCAN": {"cell_angstrom": [10.5, 10.5, 30.0], "elements": "Si O O Si O O O O O O O O O O Si O O O O Si O Si O Si O O O Si O O Si O Si Si O O O O O Si O O Si Si Si Si Si O O O O O O Si Si O O O Si Si Si Si O O O O O O Si Si O O O O O Hf O O Hf Hf O O O Hf Hf O Hf O Hf O O Hf O O O O O O O O O O Hf Hf O Hf O Hf Hf Hf O O Hf O O O O O O O O Hf O O O O O O Hf O O Hf O Hf Hf O Hf O Hf Hf Hf O O O Pa O O O O O O Pa O Pa O O O O O V V O O O Pa O O Pa O O Pa O", "tags": "0110000011001011011111110101001001100110111010111110011011000011000001101222211212122212221112222212212111211111211122111211212112221111222121221111111111111111111111111111", "positions_angstrom": [[5.218, 5.362, 8.066], [0.914, 5.797, 11.563], [7.964, 3.894, 9.267], [4.324, 3.213, 6.177], [1.137, 1.319, 5.993], [6.629, 0.207, 6.195], [0.399, 10.289, 8.147], [4.559, 6.758, 7.507], [2.513, 4.378, 10.088], [2.446, 0.727, 12.686], [2.836, 3.386, 5.535], [2.194, 7.564, 6.723], [0.654, 8.133, 10.141], [7.838, 1.337, 8.313], [1.523, 3.223, 9.433], [9.4, 6.111, 10.014], [4.456, 1.588, 6.306], [8.93, 9.236, 9.571], [3.39, 0.158, 16.398], [4.963, 5.272, 16.99], [5.431, 5.702, 9.677], [4.931, 9.254, 9.167], [4.472, 0.272, 11.207], [3.859, 7.28, 12.963], [0.028, 6.51, 5.574], [6.562, 1.248, 12.646], [10.154, 7.907, 7.728], [10.411, 6.923, 11.001], [5.563, 3.87, 5.301], [4.366, 4.037, 7.6], [1.582, 1.983, 12.127], [4.326, 9.26, 6.354], [7.028, 4.199, 6.003], [9.327, 4.768, 9.134], [7.261, 7.438, 10.785], [3.38, 8.829, 8.719], [7.637, 2.713, 6.211], [6.414, 8.595, 8.648], [3.159, 8.612, 12.329], [1.472, 2.885, 6.272], [4.845, 8.259, 10.47], [6.855, 10.092, 10.696], [7.442, 8.835, 9.893], [0.607, 7.782, 6.405], [2.213, 4.87, 11.627], [0.201, 0.11, 6.526], [5.997, 0.871, 11.19], [5.385, 6.794, 12.35], [4.637, 10.115, 13.8], [5.53, 6.78, 17.033], [2.183, 3.492, 12.513], [1.792, 2.91, 7.863], [9.182, 0.542, 6.214], [5.697, 6.92, 10.726], [7.694, 2.322, 9.599], [9.522, 5.233, 7.624], [3.212, 5.825, 12.486], [1.585, 1.964, 10.481], [10.381, 8.952, 8.96], [7.81, 1.194, 6.711], [5.103, 0.162, 6.747], [3.623, 8.076, 7.294], [0.018, 3.774, 9.558], [6.17, 2.093, 10.147], [5.194, 0.178, 8.355], [0.514, 9.245, 5.69], [6.644, 5.122, 7.298], [0.252, 3.848, 5.798], [9.777, 5.136, 6.037], [3.657, 10.168, 12.528], [0.177, 1.857, 12.907], [8.309, 4.967, 5.315], [8.417, 9.423, 18.622], [4.898, 8.34, 22.544], [4.9, 5.622, 22.359], [1.402, 6.876, 23.941], [1.401, 5.622, 22.359], [8.201, 3.225, 17.416], [8.293, 5.792, 20.193], [4.896, 1.62, 23.933], [1.614, 5.302, 18.932], [3.147, 0.328, 24.297], [3.374, 7.081, 20.389], [6.648, 9.458, 22.83], [-0.351, 4.213, 22.847], [1.396, 3.096, 22.551], [1.209, 0.422, 20.165], [6.645, 2.768, 24.367], [8.395, 1.621, 23.935], [8.398, 3.099, 22.554], [4.351, 2.224, 14.733], [-0.06, 1.295, 15.22], [6.667, 9.763, 20.756], [6.648, 8.022, 24.363], [1.392, 0.372, 22.346], [8.402, 5.627, 22.365], [8.395, 0.374, 22.346], [1.4, 8.343, 22.543], [0.326, 7.453, 17.484], [-0.354, 2.767, 24.368], [4.897, 0.37, 22.345], [9.907, 1.114, 17.156], [3.148, 4.21, 22.84], [9.676, 2.694, 18.713], [6.413, 1.124, 16.504], [4.978, 5.838, 20.311], [3.15, 8.024, 24.362], [2.752, 3.736, 19.006], [4.886, -0.182, 20.058], [6.334, 2.353, 17.97], [0.341, 9.899, 15.442], [3.477, 4.2, 20.73], [4.899, 6.874, 23.942], [1.052, 9.651, 18.626], [3.802, 2.711, 17.41], [3.0, 9.914, 20.625], [6.645, 0.326, 24.302], [3.152, 5.579, 24.314], [10.137, 4.84, 17.165], [9.969, 1.49, 20.313], [7.809, 1.665, 19.188], [3.149, 9.459, 22.826], [5.054, 1.593, 19.364], [9.092, 6.02, 15.202], [6.649, 5.579, 24.32], [4.419, 4.998, 18.495], [8.399, 8.345, 22.552], [-0.277, 9.583, 20.777], [8.466, 0.091, 20.265], [4.899, 3.095, 22.548], [-0.344, 5.58, 24.323], [1.395, 1.62, 23.934], [9.396, 4.196, 19.97], [7.039, 8.091, 17.87], [10.076, 9.463, 17.218], [2.864, 7.614, 17.714], [-0.35, 9.461, 22.828], [-0.356, 0.326, 24.303], [8.401, 6.878, 23.948], [8.015, 4.266, 15.734], [6.648, 4.213, 22.845], [1.428, 2.229, 19.071], [3.146, 2.768, 24.363], [-0.347, 8.024, 24.361], [4.056, 8.527, 16.517], [8.642, 1.984, 10.862], [5.206, 9.16, 18.44], [3.954, 4.992, 15.759], [5.341, 3.858, 12.216], [-0.456, 6.874, 20.21], [6.617, 5.657, 14.617], [7.945, 6.829, 13.381], [6.558, 7.02, 19.714], [4.937, 4.274, 13.964], [6.114, 4.145, 16.807], [1.72, 2.213, 15.569], [9.47, 3.216, 14.815], [8.592, 8.199, 16.468], [3.912, 7.388, 14.53], [3.309, 1.818, 16.029], [9.605, 6.385, 16.909], [8.59, 0.836, 14.29], [7.317, 8.764, 13.654], [6.076, 9.036, 16.07], [1.469, 7.279, 19.644], [9.624, 7.532, 12.26], [6.627, 4.605, 20.699], [8.5, 2.694, 12.9], [8.377, 4.837, 12.644], [8.214, 6.246, 18.04], [6.608, 0.084, 14.644], [6.949, 3.126, 14.404]]}, "run_times": ["melt and quench of 2 cells with the learned potential PET-MAD, 64 runs (172 atoms): 1,989 to 6,439 s each on 4 vCPUs (AMD EPYC, Intel Xeon).", "r²SCAN relaxation, 128 runs (172 atoms): 423 to 2,079 s each on 16 vCPUs (AMD EPYC, Intel Xeon).", "HSE06 single point, 4 runs (172 atoms): 623 to 1,666 s each on 16 vCPUs (AMD EPYC, Intel Xeon)."]}